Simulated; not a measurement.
{"film": "amorphous InGaZnO₄ (cooled at 270 K/ps)", "defect": "two added H, from a split H₂", "method": "Plane-wave PAW DFT in VASP 6.6.1, with the potentials In_d, Ga_d_GW, Zn, O and H, at 450 eV, in a periodic amorphous cell of about 72 metal atoms, made self-consistent at the one k-point (¼, ¼, ¼). Each run begins with a rough one in PBEsol, which in a charged cell gives a BRMIX warning, as it starts from neutral atoms. Every run is a single point at a structure that r²SCAN relaxed in our DFT code, in a cell that a learned potential had quenched. A defect's structure is a minimum from a search about one site. It needn't be the lowest there, nor its charge the stable one. The cell has one defect for about 100 O, and a uniform background cancels any charge. Its O are matched to the perfect film's by the least movement, which also names any vacant site, and a distance from the defect is from the nearest of that site and its H. r²SCAN and LAK are meta-GGAs, and HSE06 is a screened hybrid. A shift is a core electron's binding energy, as XPS sees it, less its element's mean in the perfect cell. An initial-state shift has no hole, and is that of the depth of r²SCAN's 1s level, for the metals too. A shift with the hole comes from the cost in total energy of taking an electron from one atom's O 1s, In 3d, Ga 2p or Zn 2p shell and out of the cell, while the valence electrons relax, without spin, and the atoms and the other core electrons are held. That cost less the 1s level's depth is set against its mean over eight O, or two atoms of that metal, drawn at random from the perfect cell, and the difference is added to the initial-state shift. A defect's cell is aligned with the perfect one on the levels of the half of the atoms that lie furthest from the defect. The atoms described are any hydroxyl's O, the nearest metal to any H on metal and, where electrons are trapped, the nearby metal or pair of metals whose spheres gain most s electrons in r²SCAN. Beside an H, those must also match the metals that hold the electrons in our DFT code. If that leaves no O or no metal, the most changed one is added, which is that within 4 Å whose 1s level the defect moves most, up or down. In, Ga and Zn count as bonded to O within 2.65, 2.35 and 2.5 Å, and to H within 2.45, 2.2 and 2.25, and H to O within 1.3.", "film's_making": "The film is modelled by 8 cubic, periodic and stoichiometric cells of 168 atoms, with no surface and no hydrogen of their own. A learned potential cooled each from a melt, at 270 K/ps from 1,900 to 700 K, at no pressure. r²SCAN relaxed the cells to zero pressure, though a cube keeps a shear stress of about 1 GPa, and aged them: it put a vacancy (neutral, and +2) or a proton at each O, or a hydride beside each metal atom, relaxed, undid that and relaxed again, and kept any form that was over 0.04 eV lower with no O–O or metal–metal bond. A wider search can still find lower ones. A sputtered or ALD film isn't made so, and its structure may differ.", "known_errors": "An initial-state shift can have the wrong sign beside a defect: in our first 450 or so defects, r²SCAN's hole added 0.4 to 1.0 eV at a hydroxyl, and took 0.3 to 1.0 eV from a metal with trapped electrons, 0.2 ± 0.1 from a hydride's metal and 0.1 ± 0.2 from an O beside a vacancy. Beside a charged defect that was alone, with no free carriers, the shifts would be roughly 0.2 eV higher for each positive charge and lower for each negative one, which can be 100% of them, and that isn't added. The few drawn atoms leave the zero of the shifts with a hole unsure by about 0.04 eV, or 8% of a shift of 0.5 eV. In five defects' cells, a cutoff of 600 eV or four k-points moved r²SCAN's shifts by at most 0.01 eV, or 2% of their mean size. Between gases, such shifts were within about 5% of those of PySCF with all electrons, though each metal had only two or three gases. No larger cell was tried, and no second code has repeated a film.", "lab_check": "Against hydroxyls' measured O 1s shifts in eight crystalline hydroxides and oxyhydroxides, r²SCAN's were 14% (0.16 eV) off on average, mostly too small, which passes our bar of 25%. LAK's and HSE06's were 12% off. In amorphous InGaZnO₄, ZnGa₂O₄ and ZnAl₂O₄, seven separations of O 1s from a metal's line, less the same in that metal's own oxide, were 92% (0.23 eV) off in r²SCAN, which misses that bar, though the sources themselves scatter by 0.1 to 0.3 eV. The shifts of metal–metal bonds in GaSe and InSe had the right sign and were 33% too small, but are too few for a test. No shift at a vacancy or a hydride was checked.", "series": "XPS shifts: split H₂ molecules in amorphous InGaZnO₄ (cooled at 270 K/ps)", "cell": {"name": "cell 4, site 151", "atoms_with_no_defect": "In24 Ga24 Zn24 O96", "side_Å": 12.87, "film's_density_g/cm³": 5.75}, "charge": "0", "hydrogen_is": "one H on metal and a hydroxyl", "atoms_within_4_Å_of_the_defect_or_described_below,_by_their_numbers_in_this_cell,_xyz_in_Å": "H 168: 0.00 0.00 0.00; H 169: -0.95 -1.27 0.29; O 135: 0.71 0.68 0.02; Zn 58: 0.16 -2.49 -0.02; In 21: -2.38 -0.82 1.75; Zn 52: 2.37 -0.38 -0.58; Zn 69: 0.51 1.74 1.75; In 11: 0.08 2.38 -1.24; O 114: 1.39 -1.80 -1.45; O 109: -3.05 -2.77 1.13; O 162: 0.88 -2.59 1.85; O 86: -1.33 0.92 2.26; O 151: -3.58 -0.37 -0.10; O 116: -1.09 1.23 -2.49; O 82: -0.78 -4.13 -0.72; O 87: -1.67 -1.89 3.46; Ga 42: -4.15 -2.23 -0.27; Ga 47: -0.40 -3.13 3.07; O 72: 0.42 3.41 0.56; Zn 54: -2.27 -4.66 0.73; O 112: -2.31 2.98 -0.02; O 126: 2.70 1.97 1.76; Zn 60: 0.34 -2.15 -3.20; Zn 71: -3.59 1.54 0.04; O 123: 3.61 -1.06 0.90; Ga 32: -2.03 -4.12 -2.13; O 163: 3.53 0.98 -1.31", "atoms": [{"line": "O 1s of atom 135", "is": "a hydroxyl's O", "neighbours_(and_how_many_O_each_metal_has)": "Zn at 2.04 Å (5 O), Zn at 2.06 Å (4 O), In at 2.21 Å (5 O); H at 0.984 Å", "from_the_defect_Å": 0.98, "in_the_perfect_film": "Zn at 1.91 Å (4 O), Zn at 1.92 Å (5 O), In at 2.07 Å (5 O)", "moved_from_there_Å": 0.06, "initial-state_shift_in_r²SCAN_eV": 0.97, "of_which_the_change_from_the_perfect_film_eV": 1.88, "shift_with_the_hole_eV": {"r²SCAN": 1.53, "LAK": 1.63, "HSE06": 1.55}}, {"line": "Zn 2p of atom 58", "is": "the nearest metal to an H on metal", "neighbours": "O at 2.00, 2.01 and 2.02 Å; H at 1.68 Å; nearest metal Zn at 3.05 Å", "from_the_defect_Å": 1.68, "in_the_perfect_film": "O at 1.93, 1.97, 1.99 and 2.18 Å; nearest metal Zn at 2.75 Å", "moved_from_there_Å": 0.69, "initial-state_shift_in_r²SCAN_eV": 0.35, "of_which_the_change_from_the_perfect_film_eV": 0.01, "shift_with_the_hole_eV": {"r²SCAN": 0.09, "LAK": 0.09, "HSE06": 0.07}}], "other_atoms_within_4_Å": {"columns": "the atom (and its neighbours), its distance from the defect in Å, its initial-state shift in r²SCAN, and the change in that from the perfect film, in eV", "rows": ["In 21 (5 O and 1 H, was 5 O) 2.10 -0.32 -0.09", "Zn 52 (4 O) 2.47 0.07 0.52", "Zn 69 (5 O) 2.52 -0.20 0.29", "In 11 (5 O) 2.68 0.47 0.47", "O 114 (InZn3) 2.70 -0.03 0.02", "O 109 (In2GaZn) 2.72 -0.28 -0.14", "O 162 (InGaZn) 2.74 0.01 -0.35", "O 86 (In2Zn) 2.78 -0.50 0.04", "O 151 (InGaZn2) 2.81 -0.09 -0.07", "O 116 (In2Zn) 2.98 -0.22 0.23", "O 82 (GaZn3) 3.04 0.23 0.00", "O 87 (In2Ga) 3.31 -0.61 -0.08", "Ga 42 (5 O) 3.39 0.01 -0.05", "Ga 47 (4 O) 3.39 -0.21 -0.14", "O 72 (InZn3) 3.48 0.05 0.39", "Zn 54 (6 O) 3.66 -0.36 -0.01", "O 112 (InZn2) 3.77 -0.04 0.13", "O 126 (InZn3) 3.78 0.19 0.26", "Zn 60 (4 O) 3.82 0.04 0.02", "Zn 71 (4 O) 3.86 0.37 0.08", "O 123 (In2Zn2) 3.87 0.24 0.09", "Ga 32 (4 O) 3.89 0.12 -0.03", "O 163 (In2Zn2) 3.89 -0.29 0.20"]}, "initial-state_shifts_in_r²SCAN_of_the_cell's_95_O_other_than_a_hydroxyl's": {"mean_change_from_the_perfect_film_of_the_13_within_4_Å_eV": 0.05, "greatest_eV": {"here": 0.73, "at_the_same_sites_in_the_perfect_film": 0.72}, "number_over_+0.8_eV": {"here": 0, "at_the_same_sites_in_the_perfect_film": 0}}, "mean_seconds_for_one_hole_on_16_vCPUs,_with_the_last_two_starting_from_r²SCAN's_orbitals": {"the start in PBEsol": 309, "r²SCAN": 472, "LAK": 562, "HSE06": 2496}, "run_times": ["r²SCAN ground state, with core levels and field gradients, in VASP, 2 runs (168 to 170 atoms): 702 to 773 s each on 16 vCPUs (AMD EPYC, Intel Xeon).", "single points with a core hole in r²SCAN, then LAK, then HSE06, in VASP, 2 runs (170 atoms): 3,547 to 4,134 s each on 16 vCPUs (AMD EPYC).", "LAK ground state, with core levels and field gradients, in VASP (170 atoms): 1,184 s on 16 vCPUs (AMD EPYC).", "HSE06 ground state, with core levels and field gradients, in VASP (170 atoms): 3,139 s on 16 vCPUs (AMD EPYC)."]}